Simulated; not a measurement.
{"formula": "C10H14CuIS2", "space_group": "C2/m", "property": "orbital make-up of the electronic states", "method": {"name": "r²SCAN+rVV10, with Löwdin's projections of the states", "program": "our DFT code", "known_error": "In our tests on 61 crystals, our DFT code and VASP agreed within 0.05 eV on a centre and 1 point on a share nine times in ten, but another choice of orbitals often changes a share by 10 to 60% of itself, and typically moves a centre by 0.1 eV, or by 0.3 for an early metal's d and 0.7 for a metal's p."}, "notes": ["Our DFT code projects the states on free atoms' orbitals, made orthogonal by Löwdin's method, and our own script averages over energy, so counts and shares are approximate.", "A shell's centre is the mean energy of the middle 80% of its filled states, over all its element's atoms, and its marks are the means around their 10% and 90% points. Its count includes its share of the bonds, so a formally empty shell has one too.", "Energies are from the valence-band top, and states are counted down to −12 eV, or −17 for C 2p, S 3p and I 5p. A shell may have gaps between its marks, so its centre is a mean and needn't be a level. Weight in a distant band can pull a mark far out, and the centre too.", "The shares of the highest filled and the lowest empty state are means over any states that are degenerate with them. Those within 0.3 eV can differ, since a flatter band nearby can outweigh that state.", "The rest of the states lies in shells that aren't named, such as most elements' outer s, or in no orbital, as between the atoms. Most metals' empty p shells aren't projected on, so their neighbours' counts and shares take in part of that weight.", "These states are calculated without spin–orbit coupling, which would split I 5p.", "The remaining notes are on the crystal's structure and ground state.", "r²SCAN binds monovalent Cu in halides too weakly against divalent Cu and the metal, by 0.3 to 0.5 eV for each Cu atom in our tests against measurement. So it makes the real CuCl, CuBr and CuI unstable, and halides with less Cu too stable.", "r²SCAN+rVV10 puts Cu's and Ag's filled d levels too high, so such a compound's gap is typically 0.6 to 1.1 eV too narrow, and can close."], "values": {"filled_shells": {"Cu 3d": {"electrons_per_atom": 9.8, "centre_eV": -1.33, "lower_mark_eV": -2.9, "upper_mark_eV": -0.2}, "C 2p": {"electrons_per_atom": 3.1, "centre_eV": null, "lower_mark_eV": null, "upper_mark_eV": -2.9}, "H 1s": {"electrons_per_atom": 0.7, "centre_eV": -6.4, "lower_mark_eV": -11.0, "upper_mark_eV": -4.1}, "S 3p": {"electrons_per_atom": 4.1, "centre_eV": null, "lower_mark_eV": null, "upper_mark_eV": -1.2}, "I 5p": {"electrons_per_atom": 5.6, "centre_eV": -2.06, "lower_mark_eV": -3.6, "upper_mark_eV": -0.4}}, "shares_within_0.3_eV_of_the_valence_band_top_percent": {"Cu 3d": 58, "S 3p": 18, "I 5p": 18, "C 2p": 2, "H 1s": 1, "the rest": 3}, "shares_within_0.3_eV_of_the_conduction_band_bottom_percent": {"C 2p": 81, "S 3p": 4, "H 1s": 2, "I 5p": 1, "the rest": 12}, "shares_of_the_highest_filled_state_percent": {"Cu 3d": 52, "I 5p": 37, "S 3p": 8, "C 2p": 2, "the rest": 2}, "shares_of_the_lowest_empty_state_percent": {"C 2p": 74, "S 3p": 3, "H 1s": 3, "I 5p": 2, "Cu 3d": 1, "the rest": 15}}, "structure": {"cell": {"a": 8.584, "b": 21.054, "c": 7.306, "beta": 107.28}, "sites": [["Cu", "4g", 0, 0.0632, 0], ["C", "8j", 0.1523, 0.2532, 0.811], ["C", "8j", 0.1682, 0.3687, 0.3705], ["C", "8j", 0.1731, 0.1955, 0.9089], ["C", "8j", 0.2289, 0.3077, 0.9015], ["C", "8j", 0.2392, 0.0877, 0.724], ["H", "8j", 0.0742, 0.3963, 0.4075], ["H", "8j", 0.0767, 0.255, 0.663], ["H", "8j", 0.1085, 0.3307, 0.2734], ["H", "8j", 0.182, 0.4346, 0.1463], ["H", "8j", 0.1773, 0.0502, 0.6256], ["H", "8j", 0.213, 0.3528, 0.826], ["H", "8j", 0.2489, 0.3477, 0.501], ["S", "8j", 0.0717, 0.1271, 0.7863], ["I", "4i", 0.2539, 0, 0.2163]], "relaxed_in": "r²SCAN+rVV10", "starting_structure": "a measured one from the Crystallography Open Database"}, "ground_state": {"method": "r²SCAN+rVV10", "program": "our DFT code", "energy_above_hull_meV_per_atom": 94, "magnetic_order": "none"}, "notes_on_the_results": {"notes": ["Part of C 2p lies far down, among the s bands, which pull its lower mark down to −11.8 eV, and can pull its centre too, which comes out at −6.30 eV, so neither is given as a value.", "Part of S 3p lies far down, among the s bands, which pull its lower mark down to −8.8 eV, and can pull its centre too, which comes out at −4.29 eV, so neither is given as a value.", "The remaining notes are on the crystal's structure and ground state.", "Its volume ends 8% smaller than in the measured structure from which it began. The calculation leaves out thermal and zero-point expansion."]}, "run_times": {"this_property": ["Our DFT code, r²SCAN+rVV10 single point with density of states (56 atoms, 4×4×4 k-mesh, 8×8×8 k-mesh for the density of states): 2.2 min on 16 vCPUs (AMD EPYC)."]}}